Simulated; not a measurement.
{"series": "On SnF₄(001), one Sn atom takes 2 of an anionic ligand in exchange for the surface's halide", "what_changes": "the ligand", "about": "These values are gathered from the members' own records, and the series may have further members that aren't given here. A pair of members is compared in the methods that have both. The methods disagree on it if two put it in opposite orders, each by more than any stated margin, and it's otherwise too close to tell if one is within that margin. Signs are counted likewise. A percentage is null where the mean size is within the margin. Agreement between methods doesn't show that they're right.", "quantities": [{"quantity": "the energy to take up the last ligand from its acid, in eV", "methods_and_checks": ["A model of a step in thermal atomic layer etching. Materials and reagents are varied systematically, so this pair needn't be a known or workable etch. Each value is the energy of its equation's right side less the left, so a large positive one is a very unfavourable step. What isn't in square brackets is a gas. Each gas is the one written molecule, though some would condense or form dimers, as those of Al and Ga do strongly. Plane-wave PAW DFT, with no zero-point terms. Learned potentials proposed the structures, r²SCAN+rVV10 converged them, and any other method is a single point on those. RPBE has no dispersion term, so can put a state that dispersion binds, as it does a large adsorbed molecule, far too high. This sort missed our check against the temperatures at which chlorosilanes and TiCl₄ begin to etch fluoride powders, which tests only an order. Over 17 cases, the energy of an atom's whole removal from one flat face in r²SCAN+rVV10 put 28 of 38 like pairs (74%) in the measured order, where the mark was 75% and chance gives 50%. Those cases rest on seven slabs, and no other ligand or sort of surface was tested. With two or more ligands on the atom, one search alone can miss a far lower form. "], "members": [{"member": "Br", "note": "[Sn with 1 Br] + HBr → [Sn with 2 Br] + HF. By a learned potential, the surface with 2 Br on its Sn atom and 2 F fewer is metastable by about 0.9 eV.", "r²SCAN+rVV10": 0.62, "HSE06-D3(BJ)": 0.42, "rev-vdW-DF2": 0.48, "RPBE": 0.64, "ωB97M-V": 0.65}, {"member": "CF₃COO", "note": "[Sn with 1 CF₃COO] + CF₃COOH → [Sn with 2 CF₃COO] + HF. By DFT, the surface with 2 CF₃COO on its Sn atom and 2 F fewer is metastable by about 0.3 eV.", "r²SCAN+rVV10": 0.39, "HSE06-D3(BJ)": 0.6, "ωB97M-V": 0.41}, {"member": "CH₃", "note": "[Sn with 1 CH₃] + CH₄ → [Sn with 2 CH₃] + HF. With 2 CH₃, 1 CH₃ lies under the surface, and no way there was calculated. So that state's energy isn't that of binding on top. By a learned potential, the surface with 2 CH₃ on its Sn atom and 2 F fewer is metastable by about 1.4 eV.", "r²SCAN+rVV10": 1.28, "HSE06-D3(BJ)": 0.88, "rev-vdW-DF2": 0.9, "RPBE": 0.8, "ωB97M-V": 1.11}, {"member": "CH₃COO", "note": "[Sn with 1 CH₃COO] + CH₃COOH → [Sn with 2 CH₃COO] + HF.", "r²SCAN+rVV10": 0.04, "HSE06-D3(BJ)": 0.15, "rev-vdW-DF2": 0.07, "RPBE": 0.68, "ωB97M-V": 0.0}, {"member": "Cl", "note": "[Sn with 1 Cl] + HCl → [Sn with 2 Cl] + HF. With 2 Cl, 1 Cl lies under the surface, and no way there was calculated. So that state's energy isn't that of binding on top. By a learned potential, the surface with 2 Cl on its Sn atom and 2 F fewer is metastable by about 0.6 eV.", "r²SCAN+rVV10": 0.5, "HSE06-D3(BJ)": 0.26, "rev-vdW-DF2": 0.32, "RPBE": 0.4, "ωB97M-V": 0.39}, {"member": "C₂H₅", "note": "[Sn with 1 C₂H₅] + C₂H₆ → [Sn with 2 C₂H₅] + HF. By a learned potential, the surface with 2 C₂H₅ on its Sn atom and 2 F fewer is metastable by about 1.5 eV.", "r²SCAN+rVV10": 1.91, "HSE06-D3(BJ)": 1.78, "rev-vdW-DF2": 1.75, "RPBE": 2.32, "ωB97M-V": 1.86}, {"member": "H", "note": "[Sn with 1 H] + H₂ → [Sn with 2 H] + HF. With 2 H, 1 H lies under the surface, and no way there was calculated. So that state's energy isn't that of binding on top. By a learned potential, the surface with 2 H on its Sn atom and 2 F fewer is metastable by about 0.7 eV.", "r²SCAN+rVV10": 0.57, "HSE06-D3(BJ)": 0.2, "rev-vdW-DF2": 0.36, "RPBE": 0.12, "ωB97M-V": 0.38}, {"member": "HCOO", "note": "[Sn with 1 HCOO] + HCOOH → [Sn with 2 HCOO] + HF.", "r²SCAN+rVV10": 0.07, "HSE06-D3(BJ)": 0.14, "rev-vdW-DF2": 0.04, "RPBE": 0.41, "ωB97M-V": 0.04}, {"member": "I", "note": "[Sn with 1 I] + HI → [Sn with 2 I] + HF. By a learned potential, the surface with 2 I on its Sn atom and 2 F fewer is metastable by about 1.4 eV.", "r²SCAN+rVV10": 0.74, "HSE06-D3(BJ)": 0.44, "rev-vdW-DF2": 0.5, "RPBE": 0.59, "ωB97M-V": 0.79}, {"member": "Me₂amd", "note": "[Sn with 1 Me₂amd] + H(Me₂amd) → [Sn with 2 Me₂amd] + HF. With 2 Me₂amd, the Sn atom has moved 2.1 Å from its site, and is already partly removed. Me₂amd is N,N'-dimethylacetamidinate.", "r²SCAN+rVV10": -0.13, "HSE06-D3(BJ)": -0.22, "rev-vdW-DF2": -0.48, "RPBE": 0.02}, {"member": "NH₂", "note": "[Sn with 1 NH₂] + NH₃ → [Sn with 2 NH₂] + HF.", "r²SCAN+rVV10": 0.14, "HSE06-D3(BJ)": -0.09, "rev-vdW-DF2": -0.2, "RPBE": -0.23, "ωB97M-V": 0.09}, {"member": "NMe₂", "note": "[Sn with 1 NMe₂] + HNMe₂ → [Sn with 2 NMe₂] + HF. NMe₂ is dimethylamide. By a learned potential, the surface with 2 NMe₂ on its Sn atom and 2 F fewer is metastable by about 1.8 eV.", "r²SCAN+rVV10": 0.46, "HSE06-D3(BJ)": 0.47, "rev-vdW-DF2": 0.31, "RPBE": 1.15}, {"member": "OCH₃", "note": "[Sn with 1 OCH₃] + CH₃OH → [Sn with 2 OCH₃] + HF.", "r²SCAN+rVV10": 0.18, "HSE06-D3(BJ)": 0.2, "rev-vdW-DF2": 0.05, "RPBE": 0.4, "ωB97M-V": 0.12}, {"member": "OH", "note": "[Sn with 1 OH] + H₂O → [Sn with 2 OH] + HF.", "r²SCAN+rVV10": -0.02, "HSE06-D3(BJ)": -0.08, "rev-vdW-DF2": -0.06, "RPBE": 0.05, "ωB97M-V": -0.06}, {"member": "SCH₃", "note": "[Sn with 1 SCH₃] + CH₃SH → [Sn with 2 SCH₃] + HF. By a learned potential, the surface with 2 SCH₃ on its Sn atom and 2 F fewer is metastable by about 0.7 eV.", "r²SCAN+rVV10": 0.28, "HSE06-D3(BJ)": 0.12, "rev-vdW-DF2": 0.15, "RPBE": 0.65, "ωB97M-V": 0.33}, {"member": "acac", "note": "[Sn with 1 acac] + Hacac → [Sn with 2 acac] + HF. acac is acetylacetonate.", "r²SCAN+rVV10": 0.12, "HSE06-D3(BJ)": 0.17, "rev-vdW-DF2": -0.2, "RPBE": 0.22}, {"member": "acnac", "note": "[Sn with 1 acnac] + Hacnac → [Sn with 2 acnac] + HF. With 2 acnac, the Sn atom has moved 2.9 Å from its site, and is already partly removed. acnac is 4-iminopent-2-en-2-olate.", "r²SCAN+rVV10": -0.17, "HSE06-D3(BJ)": -0.41, "rev-vdW-DF2": -0.36, "RPBE": -0.22, "ωB97M-V": -0.28}, {"member": "dmae", "note": "[Sn with 1 dmae] + Hdmae → [Sn with 2 dmae] + HF. dmae is 2-dimethylaminoethoxide.", "r²SCAN+rVV10": -0.48, "HSE06-D3(BJ)": -0.24, "rev-vdW-DF2": -0.6, "RPBE": 0.69, "ωB97M-V": -0.52}, {"member": "hfac", "note": "No reliable value was found."}, {"member": "tfac", "note": "[Sn with 1 tfac] + Htfac → [Sn with 2 tfac] + HF. tfac is trifluoroacetylacetonate.", "r²SCAN+rVV10": 0.12, "HSE06-D3(BJ)": 0.28, "rev-vdW-DF2": -0.13, "RPBE": 0.41, "ωB97M-V": 0.03}]}, {"quantity": "the energy for the atom to leave with its ligands, in eV", "methods_and_checks": ["A model of a step in thermal atomic layer etching. Materials and reagents are varied systematically, so this pair needn't be a known or workable etch. Each value is the energy of its equation's right side less the left, so a large positive one is a very unfavourable step. What isn't in square brackets is a gas. Each gas is the one written molecule, though some would condense or form dimers, as those of Al and Ga do strongly. Plane-wave PAW DFT, with no zero-point terms. Learned potentials proposed the structures, r²SCAN+rVV10 converged them, and any other method is a single point on those. RPBE has no dispersion term, so can put a state that dispersion binds, as it does a large adsorbed molecule, far too high. This sort missed our check against the temperatures at which chlorosilanes and TiCl₄ begin to etch fluoride powders, which tests only an order. Over 17 cases, the energy of an atom's whole removal from one flat face in r²SCAN+rVV10 put 28 of 38 like pairs (74%) in the measured order, where the mark was 75% and chance gives 50%. Those cases rest on seven slabs, and no other ligand or sort of surface was tested. With two or more ligands on the atom, one search alone can miss a far lower form. "], "members": [{"member": "Br", "note": "[Sn with 2 Br] → [vacancy] + SnF₂Br₂. By a learned potential, the surface with 2 Br on its Sn atom and 2 F fewer is metastable by about 0.9 eV.", "r²SCAN+rVV10": 3.26, "HSE06-D3(BJ)": 2.92, "rev-vdW-DF2": 2.15, "RPBE": 0.07, "ωB97M-V": 3.0}, {"member": "CF₃COO", "note": "[Sn with 2 CF₃COO] → [vacancy] + SnF₂(CF₃COO)₂. By DFT, the surface with 2 CF₃COO on its Sn atom and 2 F fewer is metastable by about 0.3 eV.", "r²SCAN+rVV10": 3.75, "HSE06-D3(BJ)": 3.08, "RPBE": 0.07, "ωB97M-V": 3.59}, {"member": "CH₃", "note": "[Sn with 2 CH₃] → [vacancy] + SnF₂(CH₃)₂. With 2 CH₃, 1 CH₃ lies under the surface, and no way there was calculated. So that state's energy isn't that of binding on top. By a learned potential, the surface with 2 CH₃ on its Sn atom and 2 F fewer is metastable by about 1.4 eV.", "r²SCAN+rVV10": 4.19, "HSE06-D3(BJ)": 3.97, "rev-vdW-DF2": 3.25, "RPBE": 1.44, "ωB97M-V": 4.04}, {"member": "CH₃COO", "note": "[Sn with 2 CH₃COO] → [vacancy] + SnF₂(CH₃COO)₂.", "r²SCAN+rVV10": 4.01, "HSE06-D3(BJ)": 3.37, "rev-vdW-DF2": 2.91, "RPBE": 0.44, "ωB97M-V": 3.88}, {"member": "Cl", "note": "[Sn with 2 Cl] → [vacancy] + SnF₂Cl₂. With 2 Cl, 1 Cl lies under the surface, and no way there was calculated. So that state's energy isn't that of binding on top. By a learned potential, the surface with 2 Cl on its Sn atom and 2 F fewer is metastable by about 0.6 eV.", "r²SCAN+rVV10": 3.57, "HSE06-D3(BJ)": 3.25, "rev-vdW-DF2": 2.49, "RPBE": 0.52, "ωB97M-V": 3.42}, {"member": "C₂H₅", "note": "[Sn with 2 C₂H₅] → [vacancy] + SnF₂(C₂H₅)₂. By a learned potential, the surface with 2 C₂H₅ on its Sn atom and 2 F fewer is metastable by about 1.5 eV.", "r²SCAN+rVV10": 3.71, "HSE06-D3(BJ)": 3.25, "rev-vdW-DF2": 2.55, "RPBE": 0.01, "ωB97M-V": 3.46}, {"member": "H", "note": "[Sn with 2 H] → [vacancy] + SnH₂F₂. With 2 H, 1 H lies under the surface, and no way there was calculated. So that state's energy isn't that of binding on top. By a learned potential, the surface with 2 H on its Sn atom and 2 F fewer is metastable by about 0.7 eV.", "r²SCAN+rVV10": 4.35, "HSE06-D3(BJ)": 4.07, "rev-vdW-DF2": 3.28, "RPBE": 1.66, "ωB97M-V": 4.19}, {"member": "HCOO", "note": "[Sn with 2 HCOO] → [vacancy] + SnF₂(HCOO)₂.", "r²SCAN+rVV10": 3.91, "HSE06-D3(BJ)": 3.34, "rev-vdW-DF2": 2.83, "RPBE": 0.65, "ωB97M-V": 3.77}, {"member": "I", "note": "[Sn with 2 I] → [vacancy] + SnF₂I₂. By a learned potential, the surface with 2 I on its Sn atom and 2 F fewer is metastable by about 1.4 eV.", "r²SCAN+rVV10": 3.06, "HSE06-D3(BJ)": 2.82, "rev-vdW-DF2": 2.07, "RPBE": 0.01, "ωB97M-V": 2.81}, {"member": "Me₂amd", "note": "[Sn with 2 Me₂amd] → [vacancy] + SnF₂(Me₂amd)₂. With 2 Me₂amd, the Sn atom has moved 2.1 Å from its site, and is already partly removed.", "r²SCAN+rVV10": 4.74, "HSE06-D3(BJ)": 4.23, "rev-vdW-DF2": 3.81, "RPBE": 1.12, "ωB97M-V": 4.67}, {"member": "NH₂", "note": "[Sn with 2 NH₂] → [vacancy] + SnF₂(NH₂)₂.", "r²SCAN+rVV10": 5.15, "HSE06-D3(BJ)": 4.78, "rev-vdW-DF2": 4.2, "RPBE": 2.33, "ωB97M-V": 4.86}, {"member": "NMe₂", "note": "[Sn with 2 NMe₂] → [vacancy] + SnF₂(NMe₂)₂. By a learned potential, the surface with 2 NMe₂ on its Sn atom and 2 F fewer is metastable by about 1.8 eV.", "r²SCAN+rVV10": 4.93, "HSE06-D3(BJ)": 4.3, "rev-vdW-DF2": 3.75, "RPBE": 0.9}, {"member": "OCH₃", "note": "[Sn with 2 OCH₃] → [vacancy] + SnF₂(OCH₃)₂.", "r²SCAN+rVV10": 4.82, "HSE06-D3(BJ)": 4.26, "rev-vdW-DF2": 3.63, "RPBE": 1.37, "ωB97M-V": 4.6}, {"member": "OH", "note": "[Sn with 2 OH] → [vacancy] + SnF₂(OH)₂.", "r²SCAN+rVV10": 5.12, "HSE06-D3(BJ)": 4.63, "rev-vdW-DF2": 3.87, "RPBE": 1.9, "ωB97M-V": 4.89}, {"member": "SCH₃", "note": "[Sn with 2 SCH₃] → [vacancy] + SnF₂(SCH₃)₂. By a learned potential, the surface with 2 SCH₃ on its Sn atom and 2 F fewer is metastable by about 0.7 eV.", "r²SCAN+rVV10": 4.19, "HSE06-D3(BJ)": 3.81, "rev-vdW-DF2": 3.05, "RPBE": 0.55, "ωB97M-V": 3.92}, {"member": "acac", "note": "[Sn with 2 acac] → [vacancy] + SnF₂(acac)₂.", "r²SCAN+rVV10": 4.0, "HSE06-D3(BJ)": 3.47, "rev-vdW-DF2": 3.26, "RPBE": 0.81}, {"member": "acnac", "note": "[Sn with 2 acnac] → [vacancy] + SnF₂(acnac)₂. With 2 acnac, the Sn atom has moved 2.9 Å from its site, and is already partly removed.", "r²SCAN+rVV10": 4.43, "HSE06-D3(BJ)": 4.16, "rev-vdW-DF2": 3.58, "RPBE": 1.44, "ωB97M-V": 4.33}, {"member": "dmae", "note": "[Sn with 2 dmae] → [vacancy] + SnF₂(dmae)₂.", "r²SCAN+rVV10": 5.13, "HSE06-D3(BJ)": 4.31, "rev-vdW-DF2": 4.3, "RPBE": 0.98, "ωB97M-V": 5.0}, {"member": "hfac", "note": "[Sn with 2 hfac] → [vacancy] + SnF₂(hfac)₂.", "r²SCAN+rVV10": 3.46, "HSE06-D3(BJ)": 2.66, "rev-vdW-DF2": 2.55, "RPBE": -0.01, "ωB97M-V": 3.22}, {"member": "tfac", "note": "[Sn with 2 tfac] → [vacancy] + SnF₂(tfac)₂.", "r²SCAN+rVV10": 3.81, "HSE06-D3(BJ)": 3.15, "rev-vdW-DF2": 2.98, "RPBE": 0.5, "ωB97M-V": 3.65}]}, {"quantity": "the energy of the whole removal from this site, in eV", "methods_and_checks": ["A model of a step in thermal atomic layer etching. Materials and reagents are varied systematically, so this pair needn't be a known or workable etch. Each value is the energy of its equation's right side less the left, so a large positive one is a very unfavourable step. What isn't in square brackets is a gas. Each gas is the one written molecule, though some would condense or form dimers, as those of Al and Ga do strongly. Plane-wave PAW DFT, with no zero-point terms. Learned potentials proposed the structures, r²SCAN+rVV10 converged them, and any other method is a single point on those. RPBE has no dispersion term, so can put a state that dispersion binds, as it does a large adsorbed molecule, far too high. This sort missed our check against the temperatures at which chlorosilanes and TiCl₄ begin to etch fluoride powders, which tests only an order. Over 17 cases, the energy of an atom's whole removal from one flat face in r²SCAN+rVV10 put 28 of 38 like pairs (74%) in the measured order, where the mark was 75% and chance gives 50%. Those cases rest on seven slabs, and no other ligand or sort of surface was tested. With two or more ligands on the atom, one search alone can miss a far lower form. "], "members": [{"member": "Br", "note": "[surface] + 2 HBr → [vacancy] + SnF₂Br₂ + 2 HF.", "r²SCAN+rVV10": 3.4, "HSE06-D3(BJ)": 2.68, "rev-vdW-DF2": 2.11, "RPBE": 0.35, "ωB97M-V": 3.09}, {"member": "CF₃COO", "note": "[surface] + 2 CF₃COOH → [vacancy] + SnF₂(CF₃COO)₂ + 2 HF.", "r²SCAN+rVV10": 4.22, "HSE06-D3(BJ)": 3.82, "rev-vdW-DF2": 3.05, "RPBE": 1.58, "ωB97M-V": 4.05}, {"member": "CH₃", "note": "[surface] + 2 CH₄ → [vacancy] + SnF₂(CH₃)₂ + 2 HF.", "r²SCAN+rVV10": 5.64, "HSE06-D3(BJ)": 4.82, "rev-vdW-DF2": 4.18, "RPBE": 2.46, "ωB97M-V": 5.17}, {"member": "CH₃COO", "note": "[surface] + 2 CH₃COOH → [vacancy] + SnF₂(CH₃COO)₂ + 2 HF.", "r²SCAN+rVV10": 3.8, "HSE06-D3(BJ)": 3.4, "rev-vdW-DF2": 2.65, "RPBE": 1.21, "ωB97M-V": 3.62}, {"member": "Cl", "note": "[surface] + 2 HCl → [vacancy] + SnF₂Cl₂ + 2 HF.", "r²SCAN+rVV10": 3.77, "HSE06-D3(BJ)": 3.08, "rev-vdW-DF2": 2.48, "RPBE": 0.73, "ωB97M-V": 3.45}, {"member": "C₂H₅", "note": "[surface] + 2 C₂H₆ → [vacancy] + SnF₂(C₂H₅)₂ + 2 HF.", "r²SCAN+rVV10": 5.64, "HSE06-D3(BJ)": 4.86, "rev-vdW-DF2": 4.17, "RPBE": 2.56, "ωB97M-V": 5.22}, {"member": "H", "note": "[surface] + 2 H₂ → [vacancy] + SnH₂F₂ + 2 HF.", "r²SCAN+rVV10": 5.12, "HSE06-D3(BJ)": 4.21, "rev-vdW-DF2": 3.72, "RPBE": 1.83, "ωB97M-V": 4.6}, {"member": "HCOO", "note": "[surface] + 2 HCOOH → [vacancy] + SnF₂(HCOO)₂ + 2 HF.", "r²SCAN+rVV10": 3.98, "HSE06-D3(BJ)": 3.6, "rev-vdW-DF2": 2.82, "RPBE": 1.36, "ωB97M-V": 3.81}, {"member": "I", "note": "[surface] + 2 HI → [vacancy] + SnF₂I₂ + 2 HF.", "r²SCAN+rVV10": 3.18, "HSE06-D3(BJ)": 2.41, "rev-vdW-DF2": 1.87, "RPBE": 0.12, "ωB97M-V": 2.89}, {"member": "Me₂amd", "note": "[surface] + 2 H(Me₂amd) → [vacancy] + SnF₂(Me₂amd)₂ + 2 HF.", "r²SCAN+rVV10": 3.81, "HSE06-D3(BJ)": 3.21, "rev-vdW-DF2": 2.58, "RPBE": 1.28, "ωB97M-V": 3.56}, {"member": "NH₂", "note": "[surface] + 2 NH₃ → [vacancy] + SnF₂(NH₂)₂ + 2 HF.", "r²SCAN+rVV10": 5.37, "HSE06-D3(BJ)": 4.65, "rev-vdW-DF2": 3.97, "RPBE": 2.27, "ωB97M-V": 4.97}, {"member": "NMe₂", "note": "[surface] + 2 HNMe₂ → [vacancy] + SnF₂(NMe₂)₂ + 2 HF.", "r²SCAN+rVV10": 5.41, "HSE06-D3(BJ)": 4.71, "rev-vdW-DF2": 3.99, "RPBE": 2.49, "ωB97M-V": 5.03}, {"member": "OCH₃", "note": "[surface] + 2 CH₃OH → [vacancy] + SnF₂(OCH₃)₂ + 2 HF.", "r²SCAN+rVV10": 5.06, "HSE06-D3(BJ)": 4.48, "rev-vdW-DF2": 3.69, "RPBE": 2.04, "ωB97M-V": 4.76}, {"member": "OH", "note": "[surface] + 2 H₂O → [vacancy] + SnF₂(OH)₂ + 2 HF.", "r²SCAN+rVV10": 5.03, "HSE06-D3(BJ)": 4.43, "rev-vdW-DF2": 3.69, "RPBE": 1.95, "ωB97M-V": 4.72}, {"member": "SCH₃", "note": "[surface] + 2 CH₃SH → [vacancy] + SnF₂(SCH₃)₂ + 2 HF.", "r²SCAN+rVV10": 4.03, "HSE06-D3(BJ)": 3.3, "rev-vdW-DF2": 2.66, "RPBE": 1.02, "ωB97M-V": 3.74}, {"member": "acac", "note": "[surface] + 2 Hacac → [vacancy] + SnF₂(acac)₂ + 2 HF.", "r²SCAN+rVV10": 3.51, "HSE06-D3(BJ)": 3.11, "rev-vdW-DF2": 2.52, "RPBE": 1.22, "ωB97M-V": 3.23}, {"member": "acnac", "note": "[surface] + 2 Hacnac → [vacancy] + SnF₂(acnac)₂ + 2 HF.", "r²SCAN+rVV10": 3.46, "HSE06-D3(BJ)": 2.99, "rev-vdW-DF2": 2.42, "RPBE": 1.18, "ωB97M-V": 3.18}, {"member": "dmae", "note": "[surface] + 2 Hdmae → [vacancy] + SnF₂(dmae)₂ + 2 HF.", "r²SCAN+rVV10": 3.21, "HSE06-D3(BJ)": 2.9, "rev-vdW-DF2": 2.13, "RPBE": 1.27, "ωB97M-V": 3.0}, {"member": "hfac", "note": "[surface] + 2 Hhfac → [vacancy] + SnF₂(hfac)₂ + 2 HF.", "r²SCAN+rVV10": 3.74, "HSE06-D3(BJ)": 3.37, "rev-vdW-DF2": 2.74, "RPBE": 1.54, "ωB97M-V": 3.5}, {"member": "tfac", "note": "[surface] + 2 Htfac → [vacancy] + SnF₂(tfac)₂ + 2 HF.", "r²SCAN+rVV10": 3.65, "HSE06-D3(BJ)": 3.25, "rev-vdW-DF2": 2.66, "RPBE": 1.47, "ωB97M-V": 3.33}], "agreement": {"margin": 0.03, "all methods but RPBE": {"on_each_member's_sign": {"agree": 20, "disagree": 0}, "on_each_pair's_order": {"agree": 170, "disagree": 11, "too_close_to_tell": 9}}, "all methods": {"on_each_member's_sign": {"agree": 20, "disagree": 0}, "on_each_pair's_order": {"agree": 155, "disagree": 25, "too_close_to_tell": 10}}, "HSE06-D3(BJ) against r²SCAN+rVV10": {"on_each_member's_sign": {"agree": 20, "disagree": 0}, "on_each_pair's_order": {"agree": 173, "disagree": 9, "too_close_to_tell": 8}, "mean_difference": -0.587, "mean_absolute_difference_as_percent_of_the_mean_size": 13.8, "mean_absolute_difference_in_changes_between_members_as_percent_of_their_mean_size": 21.6}, "rev-vdW-DF2 against r²SCAN+rVV10": {"on_each_member's_sign": {"agree": 20, "disagree": 0}, "on_each_pair's_order": {"agree": 170, "disagree": 7, "too_close_to_tell": 13}, "mean_difference": -1.25, "mean_absolute_difference_as_percent_of_the_mean_size": 29.3, "mean_absolute_difference_in_changes_between_members_as_percent_of_their_mean_size": 19.5}, "ωB97M-V against r²SCAN+rVV10": {"on_each_member's_sign": {"agree": 20, "disagree": 0}, "on_each_pair's_order": {"agree": 181, "disagree": 3, "too_close_to_tell": 6}, "mean_difference": -0.305, "mean_absolute_difference_as_percent_of_the_mean_size": 7.2, "mean_absolute_difference_in_changes_between_members_as_percent_of_their_mean_size": 11.0}, "RPBE against r²SCAN+rVV10": {"on_each_member's_sign": {"agree": 20, "disagree": 0}, "on_each_pair's_order": {"agree": 156, "disagree": 24, "too_close_to_tell": 10}, "mean_difference": -2.75, "mean_absolute_difference_as_percent_of_the_mean_size": 64.8, "mean_absolute_difference_in_changes_between_members_as_percent_of_their_mean_size": 46.6}}}, {"quantity": "the energy of the whole removal from the bulk crystal, in eV", "methods_and_checks": ["A model of a step in thermal atomic layer etching. Materials and reagents are varied systematically, so this pair needn't be a known or workable etch. Each value is the energy of its equation's right side less the left, so a large positive one is a very unfavourable step. What isn't in square brackets is a gas. Each gas is the one written molecule, though some would condense or form dimers, as those of Al and Ga do strongly. Plane-wave PAW DFT, with no zero-point terms. Learned potentials proposed the structures, r²SCAN+rVV10 converged them, and any other method is a single point on those. RPBE has no dispersion term, so can put a state that dispersion binds, as it does a large adsorbed molecule, far too high. This sort missed our check against the temperatures at which chlorosilanes and TiCl₄ begin to etch fluoride powders, which tests only an order. Over 17 cases, the energy of an atom's whole removal from one flat face in r²SCAN+rVV10 put 28 of 38 like pairs (74%) in the measured order, where the mark was 75% and chance gives 50%. Those cases rest on seven slabs, and no other ligand or sort of surface was tested. With two or more ligands on the atom, one search alone can miss a far lower form. "], "members": [{"member": "Br", "note": "[Sn's share of the crystal] + 2 HBr → SnF₂Br₂ + 2 HF.", "r²SCAN+rVV10": 0.96, "HSE06-D3(BJ)": 0.38, "rev-vdW-DF2": 0.3, "RPBE": -0.83, "ωB97M-V": 0.76}, {"member": "CF₃COO", "note": "[Sn's share of the crystal] + 2 CF₃COOH → SnF₂(CF₃COO)₂ + 2 HF.", "r²SCAN+rVV10": 1.79, "HSE06-D3(BJ)": 1.53, "rev-vdW-DF2": 1.24, "RPBE": 0.4, "ωB97M-V": 1.72}, {"member": "CH₃", "note": "[Sn's share of the crystal] + 2 CH₄ → SnF₂(CH₃)₂ + 2 HF.", "r²SCAN+rVV10": 3.21, "HSE06-D3(BJ)": 2.52, "rev-vdW-DF2": 2.37, "RPBE": 1.29, "ωB97M-V": 2.84}, {"member": "CH₃COO", "note": "[Sn's share of the crystal] + 2 CH₃COOH → SnF₂(CH₃COO)₂ + 2 HF.", "r²SCAN+rVV10": 1.37, "HSE06-D3(BJ)": 1.1, "rev-vdW-DF2": 0.84, "RPBE": 0.04, "ωB97M-V": 1.28}, {"member": "Cl", "note": "[Sn's share of the crystal] + 2 HCl → SnF₂Cl₂ + 2 HF.", "r²SCAN+rVV10": 1.34, "HSE06-D3(BJ)": 0.78, "rev-vdW-DF2": 0.67, "RPBE": -0.45, "ωB97M-V": 1.12}, {"member": "C₂H₅", "note": "[Sn's share of the crystal] + 2 C₂H₆ → SnF₂(C₂H₅)₂ + 2 HF.", "r²SCAN+rVV10": 3.21, "HSE06-D3(BJ)": 2.56, "rev-vdW-DF2": 2.36, "RPBE": 1.39, "ωB97M-V": 2.89}, {"member": "H", "note": "[Sn's share of the crystal] + 2 H₂ → SnH₂F₂ + 2 HF.", "r²SCAN+rVV10": 2.69, "HSE06-D3(BJ)": 1.91, "rev-vdW-DF2": 1.91, "RPBE": 0.65, "ωB97M-V": 2.26}, {"member": "HCOO", "note": "[Sn's share of the crystal] + 2 HCOOH → SnF₂(HCOO)₂ + 2 HF.", "r²SCAN+rVV10": 1.55, "HSE06-D3(BJ)": 1.3, "rev-vdW-DF2": 1.01, "RPBE": 0.19, "ωB97M-V": 1.47}, {"member": "I", "note": "[Sn's share of the crystal] + 2 HI → SnF₂I₂ + 2 HF.", "r²SCAN+rVV10": 0.74, "HSE06-D3(BJ)": 0.11, "rev-vdW-DF2": 0.06, "RPBE": -1.06, "ωB97M-V": 0.56}, {"member": "Me₂amd", "note": "[Sn's share of the crystal] + 2 H(Me₂amd) → SnF₂(Me₂amd)₂ + 2 HF.", "r²SCAN+rVV10": 1.38, "HSE06-D3(BJ)": 0.91, "rev-vdW-DF2": 0.77, "RPBE": 0.11, "ωB97M-V": 1.22}, {"member": "NH₂", "note": "[Sn's share of the crystal] + 2 NH₃ → SnF₂(NH₂)₂ + 2 HF.", "r²SCAN+rVV10": 2.93, "HSE06-D3(BJ)": 2.35, "rev-vdW-DF2": 2.16, "RPBE": 1.09, "ωB97M-V": 2.63}, {"member": "NMe₂", "note": "[Sn's share of the crystal] + 2 HNMe₂ → SnF₂(NMe₂)₂ + 2 HF.", "r²SCAN+rVV10": 2.98, "HSE06-D3(BJ)": 2.42, "rev-vdW-DF2": 2.17, "RPBE": 1.32, "ωB97M-V": 2.69}, {"member": "OCH₃", "note": "[Sn's share of the crystal] + 2 CH₃OH → SnF₂(OCH₃)₂ + 2 HF.", "r²SCAN+rVV10": 2.63, "HSE06-D3(BJ)": 2.18, "rev-vdW-DF2": 1.88, "RPBE": 0.87, "ωB97M-V": 2.43}, {"member": "OH", "note": "[Sn's share of the crystal] + 2 H₂O → SnF₂(OH)₂ + 2 HF.", "r²SCAN+rVV10": 2.6, "HSE06-D3(BJ)": 2.13, "rev-vdW-DF2": 1.88, "RPBE": 0.77, "ωB97M-V": 2.38}, {"member": "SCH₃", "note": "[Sn's share of the crystal] + 2 CH₃SH → SnF₂(SCH₃)₂ + 2 HF.", "r²SCAN+rVV10": 1.6, "HSE06-D3(BJ)": 1.0, "rev-vdW-DF2": 0.85, "RPBE": -0.16, "ωB97M-V": 1.41}, {"member": "acac", "note": "[Sn's share of the crystal] + 2 Hacac → SnF₂(acac)₂ + 2 HF.", "r²SCAN+rVV10": 1.08, "HSE06-D3(BJ)": 0.81, "rev-vdW-DF2": 0.71, "RPBE": 0.04, "ωB97M-V": 0.89}, {"member": "acnac", "note": "[Sn's share of the crystal] + 2 Hacnac → SnF₂(acnac)₂ + 2 HF.", "r²SCAN+rVV10": 1.03, "HSE06-D3(BJ)": 0.69, "rev-vdW-DF2": 0.61, "RPBE": 0.01, "ωB97M-V": 0.84}, {"member": "dmae", "note": "[Sn's share of the crystal] + 2 Hdmae → SnF₂(dmae)₂ + 2 HF.", "r²SCAN+rVV10": 0.78, "HSE06-D3(BJ)": 0.6, "rev-vdW-DF2": 0.32, "RPBE": 0.09, "ωB97M-V": 0.66}, {"member": "hfac", "note": "[Sn's share of the crystal] + 2 Hhfac → SnF₂(hfac)₂ + 2 HF.", "r²SCAN+rVV10": 1.3, "HSE06-D3(BJ)": 1.07, "rev-vdW-DF2": 0.93, "RPBE": 0.36, "ωB97M-V": 1.17}, {"member": "tfac", "note": "[Sn's share of the crystal] + 2 Htfac → SnF₂(tfac)₂ + 2 HF.", "r²SCAN+rVV10": 1.22, "HSE06-D3(BJ)": 0.96, "rev-vdW-DF2": 0.85, "RPBE": 0.3, "ωB97M-V": 1.0}], "agreement": {"margin": 0.03, "all methods but RPBE": {"on_each_member's_sign": {"agree": 20, "disagree": 0}, "on_each_pair's_order": {"agree": 171, "disagree": 12, "too_close_to_tell": 7}}, "all methods": {"on_each_member's_sign": {"agree": 15, "disagree": 4, "too_close_to_tell": 1}, "on_each_pair's_order": {"agree": 155, "disagree": 26, "too_close_to_tell": 9}}, "HSE06-D3(BJ) against r²SCAN+rVV10": {"on_each_member's_sign": {"agree": 20, "disagree": 0}, "on_each_pair's_order": {"agree": 174, "disagree": 10, "too_close_to_tell": 6}, "mean_difference": -0.454, "mean_absolute_difference_as_percent_of_the_mean_size": 25.0, "mean_absolute_difference_in_changes_between_members_as_percent_of_their_mean_size": 21.6}, "rev-vdW-DF2 against r²SCAN+rVV10": {"on_each_member's_sign": {"agree": 20, "disagree": 0}, "on_each_pair's_order": {"agree": 171, "disagree": 8, "too_close_to_tell": 11}, "mean_difference": -0.625, "mean_absolute_difference_as_percent_of_the_mean_size": 34.4, "mean_absolute_difference_in_changes_between_members_as_percent_of_their_mean_size": 19.5}, "ωB97M-V against r²SCAN+rVV10": {"on_each_member's_sign": {"agree": 20, "disagree": 0}, "on_each_pair's_order": {"agree": 182, "disagree": 4, "too_close_to_tell": 4}, "mean_difference": -0.209, "mean_absolute_difference_as_percent_of_the_mean_size": 11.5, "mean_absolute_difference_in_changes_between_members_as_percent_of_their_mean_size": 10.9}, "RPBE against r²SCAN+rVV10": {"on_each_member's_sign": {"agree": 15, "disagree": 4, "too_close_to_tell": 1}, "on_each_pair's_order": {"agree": 156, "disagree": 25, "too_close_to_tell": 9}, "mean_difference": -1.5, "mean_absolute_difference_as_percent_of_the_mean_size": 82.4, "mean_absolute_difference_in_changes_between_members_as_percent_of_their_mean_size": 46.6}}}]}